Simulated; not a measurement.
{"formula": "CoCrO4", "space_group": "Cmcm", "property": "electric field gradients and quadrupole couplings", "method": {"name": "r²SCAN+U (U = 2.3 eV on Co and 1 eV on Cr)", "program": "dft", "known_error": "In our tests on 74 crystals, none a known magnet or with a U, 83 quadrupole couplings lay typically 10% from the measured ones, but small ones can be far off, and in four salts with nearly degenerate d orbitals Fe's Mössbauer splittings were mostly 1.6 to 3 times too large."}, "notes": ["The gradients are for atoms at rest. Vzz is the tensor's principal value of largest size. A coupling is the size of eQVzz/h, for the isotope's tabulated quadrupole moment Q (Stone, IAEA, INDC(NDS)-0833, 2021). A site's number counts its element's sites in the structure's order.", "The gradients are those of the magnetic state, whose order, uneven filling of the orbitals or slight distortion can give a site a gradient or an asymmetry that the structure's symmetry forbids. Where it makes a site's atoms differ, the largest is given. An NQR line leaves out the hyperfine field of that order, which would split it.", "The remaining notes are on the crystal's structure and ground state.", "In our tests on oxides, the gap in r²SCAN with a U missed measured ones by 0.5 eV on average, and was about as often too wide as too narrow.", "r²SCAN+U can choose the wrong magnetic order, or give one to a crystal that really has none."], "caution": "Some of these results are doubtful; see the notes after them.", "values": {"sites": {"Co": {"Vzz_1e21_V_per_m2": 8.94, "asymmetry": 0.47, "Vzz_axis": "at 57° to its shortest bond (to O)", "isotope": "59Co", "quadrupole_coupling_size_MHz": 90.8, "highest_NQR_line_MHz": 19.0}, "Cr": {"Vzz_1e21_V_per_m2": -1.58, "asymmetry": 0.82, "isotope": "53Cr", "quadrupole_coupling_size_MHz": 5.72, "highest_NQR_line_MHz": 3.16}, "O1": {"Vzz_1e21_V_per_m2": 2.88, "asymmetry": 0.24, "isotope": "17O", "quadrupole_coupling_size_MHz": 1.78, "highest_NQR_line_MHz": 0.529}, "O2": {"Vzz_1e21_V_per_m2": 4.59, "asymmetry": 0.52, "isotope": "17O", "quadrupole_coupling_size_MHz": 2.84, "highest_NQR_line_MHz": 0.815}}}, "structure": {"cell": {"a": 5.504, "b": 8.248, "c": 6.287}, "sites": [["Co", "4a", 0, 0, 0], ["Cr", "4c", 0, 0.3593, 0.25], ["O", "8f", 0, 0.2457, 0.042], ["O", "8g", 0.2527, 0.4756, 0.25]], "relaxed_in": "r²SCAN+U (U = 2.3 eV on Co and 1 eV on Cr)", "starting_structure": "a measured one from the Crystallography Open Database"}, "ground_state": {"method": "r²SCAN+U", "program": "dft", "energy_above_hull_meV_per_atom": 0, "magnetic_order": "antiferromagnetic"}, "notes_on_the_results": {"notes": ["By Löwdin's projections, Co's d orbitals hold 7.17 electrons, and dxy + dx²−y² − (dxz + dyz)/2 − dz² is +0.38, with z along the axis of Vzz. These counts move charge from anions to cations, so they compare only between sites with like neighbours, and to about 0.03 electron. A positive imbalance makes Vzz more positive, but uneven p orbitals, which aren't counted, often outweigh it.", "Where the asymmetry is near 1, Vzz's sign and axis say little.", "The remaining notes are on the crystal's structure and ground state.", "The electrons with a U may settle in several states, and this is the lowest that a search found in this cell."]}, "run_times": {"this_property": ["r²SCAN+U single point with electric field gradients (24 atoms, 144 k-points, spin-polarised): 43 s on 16 vCPUs (Intel Xeon).", "r²SCAN+U single point (24 atoms, 144 k-points, spin-polarised): 39 s on 16 vCPUs (Intel Xeon).", "Together these used 22 vCPU-minutes."]}}